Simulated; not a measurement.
{"formula": "BaZn5", "space_group": "Cmcm", "property": "relaxed structure and formation energy", "method": {"name": "r²SCAN", "program": "dft", "known_error": "On alloys and other crystals with few anions or none in our tests, it missed measured formation enthalpies by 0.05 eV per atom and volumes by 1.5% on average."}, "notes": ["A learned potential took the relaxation's first steps, and DFT finished it. No distortion of lower symmetry was looked for, except any that an order of spins or orbitals brings, so the crystal may be unstable against one.", "The hull is built from a list of measured and predicted phases of these elements, in the same method. Most of those were relaxed by a learned potential and then loosely by DFT, which in a few left the potential's cell as it was.", "The states at the Fermi level are averaged over about 0.1 eV.", "A label such as Zn1 counts that element's sites, in the structure's order.", "The formation energy is relative to bcc Ba and hcp Zn."], "structure": {"cell": {"a": 10.79, "b": 8.288, "c": 5.271}, "sites": [["Ba", "4c", 0, 0.1645, 0.25], ["Zn", "4c", 0, 0.5801, 0.25], ["Zn", "8e", 0.2978, 0, 0], ["Zn", "8g", 0.1942, 0.7717, 0.25]], "relaxed_in": "r²SCAN", "before_relaxation": {"source": "a calculated one from the Materials Project", "space_group": "Cmcm", "cell": {"a": 10.794, "b": 8.285, "c": 5.31}, "sites": [["Ba", "4c", 0, 0.1643, 0.25], ["Zn", "4c", 0, 0.5798, 0.25], ["Zn", "8e", 0.2979, 0, 0], ["Zn", "8g", 0.1941, 0.7724, 0.25]]}}, "values": {"formation_energy_eV_per_atom": -0.26, "energy_above_hull_meV_per_atom": 0, "cohesive_energy_eV_per_atom": 1.83, "band_gap_eV": 0.0, "states_at_fermi_level_per_eV_per_atom": 0.37, "unenhanced_sommerfeld_coefficient_mJ_per_K2_per_mol_of_atoms": 0.86, "density_g_per_cm3": 6.54, "volume_Å3_per_atom": 19.64, "magnetic_order": "none", "dimensions_of_bonding": 3, "is_polar": false, "nearest_neighbours_Å": {"Zn–Zn": 2.56, "Ba–Zn": 3.38}, "neighbours": {"Ba": "19 Zn at 3.38 to 3.87 Å and 2 Ba at 3.79 Å", "Zn1": "8 Zn (6 at 2.63 and 2 at 2.95 Å) and 3 Ba (2 at 3.38 and 1 at 3.44 Å)", "Zn2": "8 Zn at 2.56 to 2.64 Å and 4 Ba (2 at 3.73 and 2 at 3.77 Å)", "Zn3": "7 Zn at 2.56 to 2.92 Å and 4 Ba (2 at 3.41, 1 at 3.42 and 1 at 3.87 Å)"}, "lowest_mixture_of_other_formulas": [{"formula": "BaZn3", "space_group": "Pmmn", "share_of_atoms": 0.533, "formation_energy_eV_per_atom": -0.223, "structure_is_from": "OQMD"}, {"formula": "BaZn13", "space_group": "Fm-3c", "share_of_atoms": 0.467, "formation_energy_eV_per_atom": -0.216, "structure_is_from": "the Materials Project"}], "energy_above_that_mixture_meV_per_atom": -40}, "notes_on_the_results": {"notes": ["Another structure of this formula, one built by analogy with a form of SrZn₅, in space group Pnma, is level with the crystal, and has nearly the same volume.", "The relaxed crystal is itself among the listed phases, one from the Materials Project, and the Materials Project or the COD lists a sample in its space group.", "No lower state came from starting with parallel spins."]}, "run_times": {"relaxation_and_ground_state": ["r²SCAN single point, 3 runs (12 atoms): from 7 s (175 k-points, light settings) to 35 s (48 k-points, spin-polarised) on 4 vCPUs (AMD EPYC), summing to 59 s.", "r²SCAN single point, 2 runs (12 atoms, 175 k-points, spin-polarised, light settings): 8 to 20 s each on 16 vCPUs (AMD EPYC).", "r²SCAN relaxation (12 atoms, 180 k-points, 6 steps): 25 s on 16 vCPUs (AMD EPYC).", "r²SCAN single point with band energies (12 atoms, 192 k-points, bands at 166 k-points): 11 s on 16 vCPUs (AMD EPYC).", "Together these used 21 vCPU-minutes."]}}